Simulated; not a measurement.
{"formula": "Y3Mg3Rh2Ag", "space_group": "P-62m", "property": "optical response and colour of a metal", "method": {"name": "r²SCAN", "program": "dft", "known_error": "In our tests on 21 metals, its reflectance near 633 nm missed the measured one by 4 percentage points in the median, but by 19 to 28 in copper, TiN and AuAl₂, and in an earlier test by 38 in VN."}, "notes": ["The spectrum is that of independent particles, without local fields or spin–orbit coupling. The free electrons' damping isn't calculated, but taken as 0.1 eV. The transitions between bands are smeared by 0.1 eV, and their lifetimes, which would smooth peaks and dips, are left out.", "A reflectance is a flat surface's at normal incidence, and the colour is that of its mirror reflection in daylight. They and ε are means over polarisations. The film is free-standing and has that mean ε, and the sunlight is AM1.5G. The sphere is far smaller than the wavelength, and a value for a range is a mean over photon energy. The dip is the lowest clear local minimum from 390 to 750 nm, and its place is only rough.", "The lowest plasmon is taken as the first energy at which ε₁ rises through zero with an ε₂ under 2, or under 5 if that zero is sharp. The strongest peak of energy loss can lie far higher. Over 8 eV ε₁ often grazes zero, so the plasmon can be many eV wide, and another zero could have counted. Its energy hasn't been tested against measurement."], "structure": {"cell": {"a": 7.451, "c": 4.009}, "sites": [["Y", "3f", 0.4205, 0, 0], ["Mg", "3g", 0.747, 0, 0.5], ["Rh", "2d", "1/3", "2/3", 0.5], ["Ag", "1a", 0, 0, 0]], "relaxed_in": "r²SCAN", "starting_structure": "a calculated one from the Open Quantum Materials Database"}, "values": {"unscreened_plasma_energy_of_free_electrons_eV": 3.32, "least_unscreened_plasma_energy_over_polarisations_eV": 2.82, "polarisation_of_plasmon_and_onset": "along c", "lowest_plasmon_eV": 11.81, "interband_onset_eV": null, "reflectance_percent": {"450 nm": 60, "550 nm": 60, "633 nm": 58, "650 nm": 58}, "permittivity_at_633_nm": {"ε1": -5.0, "ε2": 19}, "dip_in_reflectance": {"wavelength_nm": 410, "reflectance_percent": 55}, "interband_ε2": {"0.5 eV": 89, "0.75 eV": 52, "1 eV": 44, "1.25 eV": 33, "1.5 eV": 21, "2 eV": 19, "3 eV": 10, "5 eV": 4.0}, "plasmonic_quality_−ε1/ε2_at_633_nm": 0.26, "colour_CIELAB": {"L*": 82, "a*": 0, "b*": 0, "C*": 0}, "sunlight_absorbed_by_an_opaque_piece_percent": 35, "daylight_through_a_10_nm_film_percent": 25, "width_of_hyperbolic_range_eV": 0.0, "absorption_of_a_small_sphere_in_water_um2_per_um3": {"400 to 700 nm": 18, "700 to 1350 nm": 5.1}, "mean_interband_ε2_from_800_to_2500_nm": 44}, "ground_state": {"method": "r²SCAN", "program": "dft", "energy_above_hull_meV_per_atom": 17, "magnetic_order": "none"}, "notes_on_the_results": {"notes": ["The free electrons' plasma energy is 3.32 eV (2.8 across c and 4.1 along c). The plasmon is given for light polarised along c, where the crystal conducts best. With the transitions between bands, the lowest plasmon lies at 11.81 eV, where that polarisation's ε₁ rises through zero and ε₂, with the free electrons' part, is 0.89.", "For light polarised along c, the ε₂ of the transitions between bands is already over 1 at 0.3 eV, the lowest energy that is looked at, so no onset is given. A clear window, in which it stays under 1 just above the plasmon, is looked for only where the plasmon lies under 5 eV.", "The absorption of a small sphere of it in water has no strong, clear peak between 0.5 and 5 eV, but rises to 119 μm² per μm³ by 5 eV. The sphere's plasmon needs ε₁ near −3.5 and a small ε₂."]}, "run_times": {"this_property": ["r²SCAN single point with independent-particle optics (9 atoms, 396 k-points, 140 bands, k·p interpolation between the k-points): 1.8 min on 4 vCPUs (AMD EPYC)."]}}